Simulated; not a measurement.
{"material": "amorphous SiO₂/largely crystalline HfO₂ with an oxide layer of 75% Lu and 25% Nb", "family": "dipole layers between amorphous silica and largely crystalline hafnia", "design": {"dopant": "Lu", "codopant": "Nb", "share": 25}, "added_cations_1e14_per_cm2": {"Lu": 5.44, "Nb": 1.81}, "method": "Learned potentials made this structure. NEP89 quenched the two films, and PET-MAD relaxed them, and then, with every mass set to 25 u, melted the middle of the stack at 5000 K, held it at 3200 K for 4.5 ps, cooled it to 1400 K in 9 ps and then to 100 K, and relaxed it. r²SCAN at 500 eV (PAW, Γ point, dipole correction) then relaxed it for up to 12 steps, towards 0.12 eV/Å. Atoms tagged 0 stayed where the potentials put them, and those tagged 2 moved as one body. The undoped stacks' and crystalline oxides' values were calculated beforehand in the DFT code, with the same PAW files. A threshold shift is the vacuum step of a blank, which is the same stack with a layer of HfO₂, less this stack's.", "check_against_measurements": "This method missed its check: for six elements, differences between mean shifts were 0.32 V off, where 0.25 was allowed and predicting no change gives 0.44. That supports a large change's direction, and not its size. The other quantities are unchecked. No measured shift was compared for Lu. No measured shift was compared for Nb.", "limits": "There is no silicon channel, gate metal or fixed charge, and the layer was put at the interface by hand. The potentials have no explicit long-range electrostatics. PET-MAD's energies favour large dipoles more than r²SCAN's do, so it probably exaggerates differences between layers. The slab's free faces can set its gap. The melt's height is fixed by an assumed volume for each oxide, which the added thickness mostly repeats.", "note": "This is one small glass. Its step scatters from glass to glass by 0.6 to 1.2 V, depending on the layer, so only the mean of many is a prediction. A state's shares are as the DFT code divides it among the atoms, and another division would give other shares.", "zero_of_the_shifts": "The blank only adds HfO₂ to HfO₂, which should shift nothing, yet its vacuum step lies 0.26 ± 0.05 V from that of the stack with no layer, for an unknown cause. So the zero of these shifts is unsure by about that much, and those from the blank were mostly more negative than the measured ones. This layer's mean shift is negative from the blank and positive from the stack with no layer, so the calculation doesn't show which way it moves a threshold.", "threshold_shift_of_all_cells_V": {"mean": -0.088, "standard_error": 0.078, "cells": 126, "mean_from_the_stack_with_no_layer": 0.186}, "r2SCAN": {"vacuum_step_hafnia_less_silica_eV": -0.402, "slab_gap_eV": 3.817, "highest_filled_state_shares": {"O": 0.96, "Si": 0.0, "Hf": 0.04, "Nb": 0.0, "Lu": 0.0}, "lowest_empty_state_shares": {"O": 0.34, "Si": 0.01, "Hf": 0.07, "Nb": 0.56, "Lu": 0.03}, "threshold_shift_V": -1.238, "largest_force_left_eV_per_angstrom": 0.514, "dopants": {"Lu": {"effective_coordination_number": 5.23, "oxygen_bond_angstrom": 2.203, "share_of_its_oxygens_on_Si": 0.36, "share_of_its_oxygens_on_Hf": 0.59}, "Nb": {"effective_coordination_number": 4.31, "oxygen_bond_angstrom": 1.887, "share_of_its_oxygens_on_Si": 0.1, "share_of_its_oxygens_on_Hf": 0.6}}, "Si_O_Si_bridges": 43, "oxygens_on_one_Si": 10, "O_O_bonds": 0}, "HSE06_on_that_structure": {"vacuum_step_hafnia_less_silica_eV": -0.517, "slab_gap_eV": 4.99}, "structure_from_the_learned_potentials": {"cell_angstrom": [10.5, 10.5, 29.0], "elements": "O O Si O Si O Si O O O O Si O Si O O Si O O O O O O Si O O O O Si O O O Si Si Si O O Si O O Si O Si O O Si Si O O Si O Si Si O Si Si O O O O O O O O O O O Si O O Si Si O O Hf Hf O O O Hf Hf O O O O Hf Hf O Hf O Hf Hf O O O O O O O Hf Hf O O O O O O O O O Hf Hf O O O Hf Hf O O Hf O Hf O O O O Hf O Hf Hf O Hf Hf O O O O O Hf O Hf O O O Nb O O O Nb Lu O O Lu O Lu O Lu O O Lu O O Lu O O O", "tags": "0000110011101101010100000011000010000101101100111010111101000110010010101112212211121221222121112122111121111221121212222122211122211222121212211111111111111111111111", "positions_angstrom": [[2.664, 7.051, 7.397], [5.564, 3.476, 7.869], [6.219, 0.589, 6.899], [2.446, 10.055, 8.809], [4.373, 4.219, 11.644], [8.934, 0.958, 10.234], [6.163, 3.412, 6.368], [1.375, 8.033, 5.365], [6.866, 9.678, 13.133], [6.733, 6.61, 9.953], [9.302, 9.484, 12.177], [8.824, 4.387, 7.186], [4.985, 5.77, 11.764], [6.983, 3.059, 12.07], [7.292, 1.156, 8.011], [0.896, 5.234, 10.253], [5.41, 6.345, 5.875], [4.082, 7.109, 9.729], [6.736, 7.254, 5.566], [0.4, 9.882, 10.27], [0.376, 8.959, 7.616], [8.032, 5.595, 7.866], [9.531, 3.603, 8.427], [0.558, 3.048, 8.449], [3.46, 4.846, 8.447], [6.916, 9.828, 6.164], [5.438, 3.475, 12.626], [6.493, 0.013, 10.455], [0.179, 8.973, 6.018], [4.008, 6.889, 5.181], [3.392, 2.081, 8.469], [5.607, 4.732, 5.551], [1.272, 3.958, 11.177], [7.649, 8.38, 6.356], [3.836, 6.4, 8.324], [9.908, 4.815, 6.046], [5.872, 1.86, 5.902], [9.912, 0.204, 11.274], [5.21, 6.528, 7.473], [1.341, 7.706, 9.773], [8.148, 1.667, 14.414], [7.77, 8.082, 7.967], [5.359, 6.981, 10.697], [9.33, 6.884, 9.801], [9.162, 8.438, 5.719], [3.307, 0.58, 7.846], [7.978, 6.801, 8.926], [0.458, 0.864, 12.328], [7.813, 4.396, 12.432], [0.934, 4.253, 5.94], [7.403, 1.759, 15.858], [4.21, 3.451, 8.733], [7.405, 1.173, 9.722], [4.582, 0.089, 12.378], [1.13, 9.151, 9.034], [5.938, 9.844, 11.851], [0.987, 2.714, 5.319], [4.66, 3.523, 10.251], [1.383, 4.032, 7.47], [1.86, 5.415, 5.307], [4.829, 0.07, 7.595], [1.134, 2.84, 9.973], [7.034, 2.574, 10.512], [2.594, 0.757, 6.392], [7.766, 3.491, 6.387], [7.346, 1.778, 13.01], [0.278, 0.039, 5.511], [2.464, 6.873, 5.777], [5.481, 8.31, 11.536], [0.528, 1.597, 7.7], [0.281, 6.692, 10.508], [1.073, 1.298, 6.17], [7.346, 3.004, 19.695], [10.484, 8.547, 14.566], [9.429, 5.36, 19.626], [2.402, 8.728, 23.399], [0.931, 8.731, 22.005], [9.578, 2.283, 17.728], [8.902, 8.739, 21.798], [2.403, 1.726, 23.398], [6.289, 10.419, 17.11], [10.222, 0.045, 20.101], [10.379, 7.082, 20.106], [1.256, 10.479, 23.819], [0.906, 1.584, 16.169], [2.402, 5.224, 23.396], [10.319, 3.477, 22.283], [4.648, 1.277, 17.813], [7.656, 5.229, 23.383], [3.7, 6.976, 23.768], [5.065, 6.978, 22.293], [3.702, 1.535, 19.634], [3.699, 10.477, 23.774], [2.458, 6.527, 16.189], [7.789, 9.422, 16.019], [0.263, 6.879, 12.114], [8.902, 1.728, 21.801], [2.674, 8.904, 13.817], [0.934, 5.226, 22.0], [5.063, 10.478, 22.295], [3.107, 5.643, 19.74], [7.572, 5.829, 19.383], [4.99, 0.042, 20.222], [0.361, 3.777, 12.484], [3.648, 8.732, 21.812], [8.138, 7.047, 13.604], [2.565, 10.097, 19.497], [4.529, 3.501, 20.076], [4.39, 5.432, 18.158], [6.178, 8.729, 21.999], [5.066, 3.477, 22.292], [8.208, 3.696, 16.519], [10.054, 3.453, 20.164], [6.18, 1.726, 22.006], [9.546, 4.777, 17.694], [10.321, 6.978, 22.281], [8.858, 1.761, 19.65], [8.953, 6.981, 23.751], [6.51, 10.476, 23.817], [7.655, 8.729, 23.384], [8.906, 5.23, 21.798], [4.202, 8.751, 19.583], [1.255, 3.478, 23.819], [8.951, 10.481, 23.761], [3.652, 1.725, 21.812], [1.661, 4.821, 18.681], [2.941, 1.452, 16.612], [2.934, 3.565, 16.274], [7.657, 1.727, 23.388], [10.317, 10.481, 22.286], [3.7, 3.474, 23.768], [0.842, 8.946, 19.515], [0.774, 3.559, 17.318], [6.18, 5.229, 21.998], [6.511, 3.482, 23.814], [1.258, 6.975, 23.814], [4.823, 6.884, 20.217], [8.95, 3.48, 23.754], [8.436, 8.942, 14.097], [3.652, 5.224, 21.812], [6.182, 4.486, 19.131], [0.934, 1.729, 22.003], [6.512, 6.98, 23.812], [5.29, 8.97, 17.95], [3.732, 5.256, 16.374], [2.877, 10.033, 16.137], [9.258, 0.487, 14.527], [7.872, 0.424, 18.332], [3.809, 10.412, 14.142], [0.857, 8.829, 12.686], [6.453, 4.008, 17.267], [2.868, 1.504, 14.348], [9.625, 5.124, 13.784], [0.341, 9.128, 17.594], [1.601, 8.424, 15.944], [5.231, 0.072, 15.281], [9.502, 0.223, 16.82], [2.786, 4.124, 11.853], [4.887, 5.589, 15.015], [0.661, 2.206, 14.09], [9.106, 2.971, 14.478], [2.475, 7.522, 19.336], [6.557, 5.696, 13.71], [2.19, 2.111, 18.392], [7.91, 5.064, 15.169], [0.425, 4.249, 15.442]]}, "structure_after_r2SCAN": {"cell_angstrom": [10.5, 10.5, 29.0], "elements": "O O Si O Si O Si O O O O Si O Si O O Si O O O O O O Si O O O O Si O O O Si Si Si O O Si O O Si O Si O O Si Si O O Si O Si Si O Si Si O O O O O O O O O O O Si O O Si Si O O Hf Hf O O O Hf Hf O O O O Hf Hf O Hf O Hf Hf O O O O O O O Hf Hf O O O O O O O O O Hf Hf O O O Hf Hf O O Hf O Hf O O O O Hf O Hf Hf O Hf Hf O O O O O Hf O Hf O O O Nb O O O Nb Lu O O Lu O Lu O Lu O O Lu O O Lu O O O", "tags": "0000110011101101010100000011000010000101101100111010111101000110010010101112212211121221222121112122111121111221121212222122211122211222121212211111111111111111111111", "positions_angstrom": [[2.664, 7.051, 7.397], [5.564, 3.476, 7.869], [6.219, 0.589, 6.899], [2.446, 10.055, 8.809], [4.272, 4.315, 11.632], [8.811, 1.243, 10.343], [6.163, 3.412, 6.368], [1.375, 8.033, 5.365], [6.845, 9.914, 12.992], [6.662, 6.625, 9.893], [9.309, 9.587, 12.01], [8.824, 4.387, 7.186], [4.855, 5.868, 11.621], [6.915, 3.311, 11.9], [7.292, 1.156, 8.011], [0.957, 5.421, 10.168], [5.41, 6.345, 5.875], [4.028, 7.259, 9.651], [6.736, 7.254, 5.566], [0.181, 10.255, 9.912], [0.376, 8.959, 7.616], [8.032, 5.595, 7.866], [9.531, 3.603, 8.427], [0.558, 3.048, 8.449], [3.46, 4.846, 8.447], [6.916, 9.828, 6.164], [5.398, 3.645, 12.581], [6.428, 0.113, 10.349], [0.179, 8.973, 6.018], [4.008, 6.889, 5.181], [3.392, 2.081, 8.469], [5.607, 4.732, 5.551], [1.237, 4.124, 11.107], [7.649, 8.38, 6.356], [3.836, 6.4, 8.324], [9.908, 4.815, 6.046], [5.872, 1.86, 5.902], [9.87, 0.358, 11.162], [5.21, 6.528, 7.473], [1.187, 7.996, 10.023], [8.077, 2.052, 14.26], [7.77, 8.082, 7.967], [5.299, 7.079, 10.617], [9.279, 6.906, 9.802], [9.162, 8.438, 5.719], [3.307, 0.58, 7.846], [7.94, 6.8, 8.92], [0.487, 0.936, 12.185], [7.725, 4.674, 12.148], [0.934, 4.253, 5.94], [7.169, 2.158, 15.611], [4.21, 3.451, 8.733], [7.331, 1.313, 9.7], [4.46, 0.145, 12.154], [1.052, 9.297, 9.029], [5.873, 9.962, 11.743], [0.987, 2.714, 5.319], [4.491, 3.509, 10.283], [1.383, 4.032, 7.47], [1.86, 5.415, 5.307], [4.829, 0.07, 7.595], [1.159, 2.958, 9.953], [6.873, 2.749, 10.358], [2.594, 0.757, 6.392], [7.766, 3.491, 6.387], [7.361, 2.058, 12.823], [0.278, 0.039, 5.511], [2.464, 6.873, 5.777], [5.553, 8.362, 11.499], [0.528, 1.597, 7.7], [0.203, 6.783, 10.545], [1.073, 1.298, 6.17], [7.101, 3.697, 18.678], [10.453, 8.839, 14.458], [9.216, 5.89, 19.159], [2.073, 9.264, 22.974], [0.602, 9.266, 21.58], [9.323, 2.696, 17.409], [8.573, 9.275, 21.373], [2.074, 2.262, 22.973], [6.092, 10.789, 16.784], [9.914, 0.627, 19.649], [10.158, 7.623, 19.708], [0.927, 11.015, 23.395], [0.794, 2.051, 15.957], [2.074, 5.76, 22.971], [9.99, 4.013, 21.858], [4.489, 1.707, 17.425], [7.327, 5.765, 22.958], [3.372, 7.512, 23.344], [4.736, 7.514, 21.868], [3.535, 2.092, 19.223], [3.37, 11.013, 23.349], [2.523, 6.814, 15.918], [7.676, 9.785, 15.843], [0.147, 6.897, 12.15], [8.573, 2.264, 21.376], [2.618, 9.063, 13.699], [0.605, 5.762, 21.575], [4.734, 11.014, 21.871], [2.549, 6.288, 19.353], [7.352, 6.418, 18.941], [4.764, 0.547, 19.811], [0.204, 3.955, 12.308], [3.319, 9.268, 21.388], [8.19, 7.32, 13.586], [2.312, 10.699, 19.116], [4.522, 3.88, 19.759], [3.838, 5.773, 17.995], [5.849, 9.265, 21.575], [4.738, 4.013, 21.868], [7.642, 4.053, 16.501], [9.656, 3.969, 19.769], [5.851, 2.262, 21.581], [9.196, 5.198, 17.243], [9.992, 7.514, 21.857], [8.468, 2.304, 19.251], [8.624, 7.517, 23.326], [6.181, 11.012, 23.393], [7.326, 9.265, 22.96], [8.577, 5.766, 21.373], [3.942, 9.29, 19.173], [0.926, 4.014, 23.395], [8.622, 11.017, 23.336], [3.323, 2.261, 21.387], [1.031, 5.43, 18.458], [2.834, 2.0, 16.212], [3.233, 3.918, 15.567], [7.328, 2.263, 22.964], [9.988, 11.017, 21.861], [3.371, 4.009, 23.344], [0.603, 9.527, 19.191], [0.443, 4.014, 17.009], [5.851, 5.765, 21.574], [6.182, 4.017, 23.389], [0.929, 7.511, 23.389], [4.513, 7.396, 19.793], [8.622, 4.016, 23.329], [8.411, 9.227, 13.993], [3.323, 5.76, 21.388], [5.754, 5.292, 18.798], [0.605, 2.265, 21.579], [6.183, 7.516, 23.388], [5.047, 9.34, 17.562], [3.897, 5.598, 15.96], [2.73, 10.492, 15.846], [9.158, 0.826, 14.379], [7.577, 0.885, 18.06], [3.643, 10.663, 13.923], [0.831, 8.9, 12.584], [5.809, 4.894, 16.837], [2.717, 1.782, 13.978], [9.538, 5.364, 13.703], [0.158, 9.58, 17.29], [1.597, 8.719, 15.84], [5.132, 0.407, 14.944], [9.34, 0.62, 16.631], [2.689, 4.277, 11.881], [4.84, 6.278, 14.572], [0.536, 2.383, 13.822], [9.096, 3.282, 14.375], [2.197, 8.146, 18.766], [6.526, 6.076, 13.411], [2.147, 2.886, 17.969], [7.597, 5.186, 14.913], [0.491, 4.712, 15.181]]}, "run_times": ["melt and quench of 2 cells with the learned potential PET-MAD, 64 runs (166 atoms): 3,004 to 6,030 s each on 4 vCPUs (AMD EPYC).", "r²SCAN relaxation, 127 runs (166 atoms): 113 to 1,209 s each on 16 vCPUs (AMD EPYC, Intel Xeon).", "HSE06 single point, 4 runs (166 atoms): 428 to 587 s each on 16 vCPUs (AMD EPYC)."]}